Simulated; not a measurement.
{"formula": "BaCa3Rh", "space_group": "P1", "property": "orbital make-up of the electronic states", "method": {"name": "r²SCAN, with Löwdin's projections of the states", "program": "our DFT code", "known_error": "In our tests on 61 crystals, our DFT code and VASP agreed within 0.05 eV on a centre and 1 point on a share nine times in ten, but another choice of orbitals often changes a share by 10 to 60% of itself, and typically moves a centre by 0.1 eV, or by 0.3 for an early metal's d and 0.7 for a metal's p."}, "notes": ["Our DFT code projects the states on free atoms' orbitals, made orthogonal by Löwdin's method, and our own script averages over energy, so counts and shares are approximate.", "A shell's centre is the mean energy of the middle 80% of its filled states, over all its element's atoms, and its marks are the means around their 10% and 90% points. Its count includes its share of the bonds, so a formally empty shell has one too.", "Energies are from the Fermi level, and states are counted down to −12 eV, or −17 for Ba 5p. A shell may have gaps between its marks, so its centre is a mean and needn't be a level. Weight in a distant band can pull a mark far out, and the centre too.", "Densities of states are of both spins, and are converged to about 5%, except beside narrow peaks and in dips. Those at the Fermi level are averaged over about 0.1 eV, so beside a steep edge they take in its tail.", "The rest of the states lies in shells that aren't named, such as most elements' outer s, or in no orbital, as between the atoms. Most metals' empty p shells aren't projected on, so their neighbours' counts and shares take in part of that weight.", "The empty d shells of Ba and Ca are projected on for the shares, and not for the counts.", "The d shells of Ba and Ca are wide enough to take in part of the neighbours' states, so their weight at the Fermi level can be too high.", "These states are calculated without spin–orbit coupling, which would split Ba 5p."], "values": {"filled_shells": {"Ba 5p": {"electrons_per_atom": 6.0, "centre_eV": -14.33, "lower_mark_eV": -14.5, "upper_mark_eV": -14.2}, "Rh 4d": {"electrons_per_atom": 9.1, "centre_eV": -1.91, "lower_mark_eV": -2.1, "upper_mark_eV": -1.6}}, "states_at_the_fermi_level_per_eV_per_atom": 0.67, "mean_states_per_eV_per_atom_in_ranges_from_the_fermi_level": {"−1.5 to 0 eV": 0.61, "−0.3 to 0 eV": 0.64, "0 to 0.3 eV": 0.75, "0 to 1.5 eV": 1.09}, "shares_at_the_fermi_level_percent": {"Ca 3d": 39, "Ba 5d": 26, "Rh 4d": 5, "the rest": 29}, "states_at_the_fermi_level_per_eV_per_atom_of_its_element": {"Ba 5d": 0.89, "Ca 3d": 0.44, "Rh 4d": 0.18}}, "structure": {"cell": {"a": 6.994, "b": 7.814, "c": 8.025, "alpha": 65.72, "beta": 76.95, "gamma": 72.04}, "sites": [["Ba", "1a", 0, 0, 0], ["Ba", "1a", 0.4333, 0.0626, 0.2416], ["Ca", "1a", 0.4123, 0.5188, 0.3305], ["Ca", "1a", 0.4301, 0.5569, 0.7916], ["Ca", "1a", 0.4997, 0.0874, 0.7024], ["Ca", "1a", 0.8961, 0.4853, 0.0144], ["Ca", "1a", 0.9272, 0.3462, 0.5052], ["Ca", "1a", 0.9572, 0.8067, 0.5407], ["Rh", "1a", 0.1712, 0.407, 0.7061], ["Rh", "1a", 0.7416, 0.1882, 0.329]], "relaxed_in": "r²SCAN", "starting_structure": "a calculated one from the Alexandria database"}, "ground_state": {"method": "r²SCAN", "program": "our DFT code", "energy_above_hull_meV_per_atom": 39, "magnetic_order": "none"}, "notes_on_the_results": {"notes": ["Within 1.5 eV of the Fermi level the density of states, per eV and atom and averaged over about 0.1 eV, is highest (1.39) at +1.45 eV. Within 1.5 eV of the Fermi level it is lowest (0.47) at −1.35 eV."]}, "run_times": {"this_property": ["Our DFT code, r²SCAN single point with density of states, 2 runs (10 atoms, 150 k-points, 900-point k-mesh for the density of states): 4.8 to 7.5 min each on 16 vCPUs (Intel Xeon).", "Of these, the runs added for the analysis of the shells (methods run: r²SCAN) used 2.0 vCPU-hours.", "Of these, the runs added for the analysis of the Fermi level (methods run: r²SCAN) used 77 vCPU-minutes.", "A calculation may also rest on runs that weren't added for it."]}}